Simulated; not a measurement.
{"formula": "NaLa2PaO6", "space_group": "R3", "property": "spin–orbit splittings at the band edges", "method": {"name": "r²SCAN with spin–orbit coupling", "program": "dft", "known_error": "In our tests on 11 semiconductors with no atom heavier than tellurium, r²SCAN's split-off energies were typically 5% under the measured ones (in Carrier and Wei, arXiv:cond-mat/0403409), while its gaps are usually too narrow, and its spin splittings have had only one test against measurement (Sakano et al., arXiv:1205.3005)."}, "notes": ["The bands, and so the gap, were made self-consistent with spin–orbit coupling, with no atom moved.", "Coordinates of k are in the reciprocal axes of the conventional cell.", "The remaining notes are on the crystal's structure and ground state.", "Few compounds of Pa have been made, so a missing competing phase is likelier than usual.", "Where empty 5f levels set the gap, that in r²SCAN can be far narrower than a hybrid functional's, and we haven't tested it against measurement.", "With spin–orbit coupling a gap in r²SCAN is usually too narrow, so it needn't be nearer the real one than the gap without."], "structure": {"cell": {"a": 6.102, "c": 15.264}, "sites": [["Na", "3a", 0, 0, 0], ["La", "3a", 0, 0, 0.2236], ["La", "3a", 0, 0, 0.7285], ["Pa", "3a", 0, 0, 0.5074], ["O", "9b", 0.0085, 0.3776, 0.7783], ["O", "9b", 0.0626, 0.6638, 0.2682]], "relaxed_in": "r²SCAN", "starting_structure": "a calculated one from the Alexandria database"}, "values": {"r²SCAN_gap_without_the_coupling_eV": 3.87, "r²SCAN_gap_with_the_coupling_eV": 3.63, "valence_top_at": "near k = (0.06, 0.54, 0.58)", "conduction_bottom_at": "near k = (0.12, 0.33, 0.17)", "valence_spin_splitting_meV": 83, "conduction_spin_splitting_meV": 57}, "ground_state": {"method": "r²SCAN", "program": "dft", "energy_above_hull_meV_per_atom": 93, "magnetic_order": "none"}, "notes_on_the_results": {"notes": ["Without the coupling, neither edge is a threefold level that lies clear of the other bands, so no split-off energy is given.", "Spins at the valence edge: the band's two branches lie 83 meV apart. The edge is a valley away from the k-points at which time reversal makes them meet, so it has no linear coefficient. Of such points the band comes nearest to the edge at the zone-boundary point k = (0, 0.5, 1), 30 meV lower, near which its branches part by 2αk, with α of 0.34 eV Å roughly along [2 −1 −2], 0.13 roughly along [1 −3 1], and next to nothing at right angles to both.", "Spins at the conduction edge: the band's two branches lie 57 meV apart. The edge is a valley away from the k-points at which time reversal makes them meet, so it has no linear coefficient. Of such points the band comes nearest to the edge at the zone-boundary point k = (0.5, 0, 0.5), 15 meV higher, near which its branches part by 2αk, with α of 0.14 eV Å along [1 −1 3], 0.09 roughly along [1 −3 0], and under 0.05 at right angles to both."]}, "run_times": {"this_property": ["r²SCAN+SOC single point with band energies (10 atoms, 4×4×4 k-mesh, with a search for the band edges over many further k-points): 28 s on 16 vCPUs (Intel Xeon)."]}}